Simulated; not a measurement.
{"formula": "Rb2Se5", "space_group": "P2_12_12_1", "property": "orbital make-up of the electronic states", "method": {"name": "r²SCAN+rVV10, with Löwdin's projections of the states", "program": "our DFT code", "known_error": "In our tests on 61 crystals, our DFT code and VASP agreed within 0.05 eV on a centre and 1 point on a share nine times in ten, but another choice of orbitals often changes a share by 10 to 60% of itself, and typically moves a centre by 0.1 eV, or by 0.3 for an early metal's d and 0.7 for a metal's p."}, "notes": ["Our DFT code projects the states on free atoms' orbitals, made orthogonal by Löwdin's method, and our own script averages over energy, so counts and shares are approximate.", "A shell's centre is the mean energy of the middle 80% of its filled states, over all its element's atoms, and its marks are the means around their 10% and 90% points. Its count includes its share of the bonds, so a formally empty shell has one too.", "Energies are from the valence-band top, and states are counted down to −17 eV. A shell may have gaps between its marks, so its centre is a mean and needn't be a level. Weight in a distant band can pull a mark far out, and the centre too.", "The shares of the highest filled and the lowest empty state are means over any states that are degenerate with them. Those within 0.3 eV can differ, since a flatter band nearby can outweigh that state.", "The rest of the states lies in shells that aren't named, such as most elements' outer s, or in no orbital, as between the atoms. Most metals' empty p shells aren't projected on, so their neighbours' counts and shares take in part of that weight.", "These states are calculated without spin–orbit coupling, which would split Rb 4p and Se 4p."], "caution": "The crystal's structure or ground state is in some doubt; see the notes after the results.", "structure": {"cell": {"a": 6.813, "b": 7.134, "c": 18.022}, "sites": [["Rb", "4a", 0.0895, 0.2448, 0.1595], ["Rb", "4a", 0.1143, 0.4152, 0.5101], ["Se", "4a", 0.0371, 0.624, 0.7958], ["Se", "4a", 0.0742, 0.747, 0.163], ["Se", "4a", 0.0781, 0.361, 0.8752], ["Se", "4a", 0.0975, 0.9212, 0.5158], ["Se", "4a", 0.2476, 0.8587, 0.8473]], "relaxed_in": "r²SCAN+rVV10", "starting_structure": "a measured one from the Crystallography Open Database"}, "values": {"filled_shells": {"Rb 4p": {"electrons_per_atom": 6.0, "centre_eV": -10.72, "lower_mark_eV": -11.0, "upper_mark_eV": -10.5}, "Se 4p": {"electrons_per_atom": 4.4, "centre_eV": -2.6, "lower_mark_eV": -6.5, "upper_mark_eV": -0.4}}, "shares_within_0.3_eV_of_the_valence_band_top_percent": {"Se 4p": 96, "the rest": 4}, "shares_within_0.3_eV_of_the_conduction_band_bottom_percent": {"Se 4p": 82, "the rest": 18}, "shares_of_the_highest_filled_state_percent": {"Se 4p": 97, "the rest": 3}, "shares_of_the_lowest_empty_state_percent": {"Se 4p": 81, "the rest": 19}}, "ground_state": {"method": "r²SCAN+rVV10", "program": "our DFT code", "energy_above_hull_meV_per_atom": 0, "magnetic_order": "none"}, "notes_on_the_results": {"notes": ["The highest energy at which Rb 4p holds most of the states is −10.43 eV, with no empty range between that and the next filled states.", "The remaining notes are on the crystal's structure and ground state.", "At its size, the gap in r²SCAN+rVV10 is typically 20 to 40% too narrow, by our tests, and can be under half the real one."]}, "run_times": {"this_property": ["Our DFT code, r²SCAN+rVV10 single point with density of states (28 atoms, 48 k-points, 192-point k-mesh for the density of states): 4.4 min on 16 vCPUs (AMD EPYC)."]}}